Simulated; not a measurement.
{"formula": "Ba3ScNb2O9", "space_group": "P-3m1", "property": "relaxed structure and formation energy", "method": {"name": "r²SCAN", "program": "dft", "known_error": "On oxides and halides in our tests, it missed measured formation enthalpies by 0.07 eV per atom and volumes by 1% on average. Its competing phases and elements may have used any of our builds. Put on one zero, their energies agreed within 0.13 meV per atom in nine of ten, but about one magnetic run in fifty ended in another state."}, "notes": ["A learned potential took the relaxation's first steps, and DFT finished it. No distortion of lower symmetry was looked for, except any that an order of spins or orbitals brings, so the crystal may be unstable against one.", "The hull is built from a list of measured and predicted phases of these elements, in the same method. Most of those were relaxed by a learned potential and then loosely by DFT, which in a few left the potential's cell as it was.", "In our tests the cohesive energies of 22 transition metals missed by 0.4 eV per atom on average, and a compound carries its elements' errors in proportion.", "The states at the Fermi level are averaged over about 0.1 eV.", "A label such as Ba1 counts that element's sites, in the structure's order.", "The formation energy is relative to bcc Ba, hcp Sc (ferromagnetic in r²SCAN, unlike the real metal; the moments lower that metal by about 40 meV per Sc atom), bcc Nb and O₂ molecules.", "Our list of phases has no other structure of this formula, so none was compared.", "This is the lowest state found from seven collinear starts."], "caution": "Some of these results are doubtful; see the notes after them.", "values": {"formation_energy_eV_per_atom": -3.315, "energy_above_hull_meV_per_atom": 6, "cohesive_energy_eV_per_atom": 6.55, "band_gap_eV": 0.0, "states_at_fermi_level_per_eV_per_atom": 0.23, "unenhanced_sommerfeld_coefficient_mJ_per_K2_per_mol_of_atoms": 0.55, "density_g_per_cm3": 6.25, "volume_Å3_per_atom": 13.93, "magnetic_order": "none", "kind_of_order_is_decided_in_this_method": false, "dimensions_of_bonding": 3, "is_polar": false, "nearest_neighbours_Å": {"Nb–O": 1.98, "Sc–O": 2.12, "Ba–O": 2.9}, "neighbours": {"Ba1": "12 O (6 at 2.90 and 6 at 2.91 Å) [BaO₁₂ cuboctahedron]", "Ba2": "12 O (9 at 2.91 and 3 at 2.92 Å) [BaO₁₂ cuboctahedron]", "Sc": "6 O at 2.12 Å [ScO₆ octahedron]", "Nb": "6 O (3 at 1.98 and 3 at 2.07 Å) [NbO₆ octahedron]", "O1": "2 Nb at 2.07 Å (180° apart) and 4 Ba (2 at 2.91 and 2 at 2.92 Å)", "O2": "1 Nb at 1.98 Å, 1 Sc at 2.12 Å (Nb–O–Sc 179°) and 4 Ba (1 at 2.90 and 3 at 2.91 Å)"}, "shortest_distances_of_other_pairs_Å": {"Ba–Nb": 3.53, "Ba–Sc": 3.56}, "lowest_mixture_of_other_formulas": [{"formula": "Ba2ScNbO6", "space_group": "Fm-3m", "share_of_atoms": 0.667, "formation_energy_eV_per_atom": -3.423, "structure_is_from": "the Materials Project"}, {"formula": "BaNbO3", "space_group": "Pm-3m", "share_of_atoms": 0.333, "formation_energy_eV_per_atom": -3.116, "structure_is_from": "the Materials Project"}], "energy_above_that_mixture_meV_per_atom": 6}, "structure": {"cell": {"a": 5.818, "c": 7.125}, "sites": [["Ba", "1a", 0, 0, 0], ["Ba", "2d", "1/3", "2/3", 0.3354], ["Sc", "1b", 0, 0, 0.5], ["Nb", "2d", "1/3", "2/3", 0.8304], ["O", "3e", 0.5, 0, 0], ["O", "6i", 0.1709, 0.8291, 0.6731]], "relaxed_in": "r²SCAN", "before_relaxation": {"source": "a calculated one from the Alexandria database", "space_group": "P-3m1", "cell": {"a": 5.889, "c": 7.211}, "sites": [["Ba", "1a", 0, 0, 0], ["Ba", "2d", "1/3", "2/3", 0.3349], ["Sc", "1b", 0, 0, 0.5], ["Nb", "2d", "1/3", "2/3", 0.8299], ["O", "3e", 0.5, 0, 0], ["O", "6i", 0.1703, 0.8297, 0.6722]]}}, "notes_on_the_results": {"notes": ["Through its 12 O, Ba1 shares faces with 6 Ba, 2 Sc and 6 Nb, and corners with 12 Ba. Through its 12 O, Ba2 shares faces with 6 Ba, 3 Sc and 5 Nb, and corners with 12 Ba. Through its 6 O, Sc shares faces with 8 Ba, and corners with 6 Nb. Through its 6 O, Nb shares faces with 8 Ba, and corners with 3 Sc and 3 Nb (Nb–O–Nb 180°).", "The magnetic order is undecided, since the lowest states are too close to rank with confidence. One of them has a net moment of 0.3 μB per formula unit, and the values are for another.", "Its Fermi level lies about 0.4 eV above a gap of about 3.0 eV, with 1 electron between them for every 15 atoms."]}, "run_times": {"relaxation_and_ground_state": ["The learned potential PET-MAD, first guess at the structure, which DFT may not use (15 atoms): 19 s on 4 vCPUs (AMD EPYC).", "r²SCAN single point, 5 runs (15 atoms): from 13 s (144 k-points, light settings) to 81 s (144 k-points, spin-polarised, light settings) on 4 vCPUs, summing to 2.4 min.", "r²SCAN single point, 5 runs: from 9 s (15 atoms, 525 k-points) to 40 s (30 atoms, 72 k-points, spin-polarised, light settings) on 16 vCPUs (AMD EPYC), summing to 2.0 min.", "r²SCAN relaxation (15 atoms, 243 k-points, 5 steps): 9 s on 16 vCPUs (AMD EPYC).", "r²SCAN single point with band energies (15 atoms, 288 k-points, bands at 117 k-points): 10 s on 16 vCPUs (AMD EPYC).", "Together these used 48 vCPU-minutes."]}}